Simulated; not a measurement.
{"formula": "AgGaS2", "space_group": "I-42d", "property": "point defect", "of": {"defect": "interstitial Ag"}, "method": {"name": "r²SCAN supercell at one k-point, searched from several starting structures in PBEsol, corrected for its size, and set against HSE06's band edges", "program": "VASP 6.6.1, with our DFT code for the band edges and the permittivity, and pydefect 0.10.1 for the correction", "known_error": "This sort of defect wasn't checked systematically, but donors' levels deeper than 0.1 eV were 0.4 eV from measured ones on average, and anion vacancies' 0.6 eV; formation energies were 0.5 eV off for Schottky and Frenkel pairs, nearly all in halides, and a like calculation of neutral oxygen vacancies was 0.8 eV off."}, "notes": ["Charges from +3 to −1 were calculated, in a supercell of 48 atoms whose images lie 10.5 Å apart. There, at one mean-value k-point, away from Γ, VASP relaxed nine defect structures with PBEsol, and then, with r²SCAN, the best at each charge that the defect held. A relaxation stops, often at its first step in the second functional, once it is predicted to gain under 4 meV more in the first or 8 meV in the second, and that gain is counted. One that runs out of steps may have up to 50 meV left. The size correction (after Kumagai and Oba) uses a static permittivity of 9.0 to 9.1 by axis.", "Where Ag has a partly filled d or f shell, its levels are less sure, since r²SCAN misplaces such a shell.", "Only its likeliest places were calculated, so a lower one may have been missed. Only the nearest neighbours are listed, so longer bonds may be left out.", "The remaining notes are on the crystal's structure and ground state.", "r²SCAN puts Cu's and Ag's filled d levels too high, so such a compound's gap is typically 0.6 to 1.1 eV too narrow, and can close."], "values": {"host_band_gap_eV": 2.25, "stable_charges": [1, 0], "transition_levels": [{"charges": "+1/0", "above_valence_band_eV": 2.22, "below_conduction_band_eV": 0.03, "kind": "shallow donor"}], "formation_energy_with_fermi_level_at_valence_band_top_eV": {"+1": 0.2, "0": 2.41}, "formation_energy_with_fermi_level_in_mid_gap_eV": 1.32, "growth_for_these_energies": {"favours_the_defect": "most", "chemical_potentials_from_elements_at_0_K_eV": {"Ag": 0.0}, "in_equilibrium_with": ["elemental Ag"]}, "opposite_growth": {"chemical_potentials_from_elements_at_0_K_eV": {"Ag": -0.5}, "in_equilibrium_with": ["elemental S", "solid Ga₂S₃ from the Materials Project"], "adds_to_formation_energy_eV": 0.51}}, "structure": {"cell": {"a": 5.756, "c": 10.391}, "sites": [["Ag", "4a", 0, 0, 0], ["Ga", "4b", 0, 0, 0.5], ["S", "8d", 0.2893, 0.25, 0.125]], "relaxed_in": "r²SCAN", "starting_structure": "a measured one from the Crystallography Open Database"}, "ground_state": {"method": "r²SCAN", "program": "our DFT code", "energy_above_hull_meV_per_atom": 0, "magnetic_order": "none"}, "notes_on_the_results": {"notes": ["Aligned by the mean electrostatic potential, HSE06's valence-band top lies 0.49 eV below r²SCAN's, and its conduction-band bottom 0.22 eV above r²SCAN's, whose gap is 1.54 eV with the supercell's settings. Unless it is said below, a deep level stays put while those edges move, so its depth changes by that edge's shift.", "The level (+1/0) is shallow: no deeper state of its electron was found by a search that began in PBEsol, and a hydrogen-like model with a calculated band mass of 0.19 free-electron masses binds it by roughly 0.032 eV.", "At a charge of +1, it has 4 S at 2.55 to 2.99 Å, 2 Ag at 2.69 Å and 2 Ga at 2.93 Å, and one Ag atom has moved 1.1 Å away from it."]}, "run_times": {"this_property": ["Our DFT code, r²SCAN single point (8 atoms, 75 k-points): 6 s on 4 vCPUs (AMD EPYC).", "Our DFT code, HSE06 single point with band energies (8 atoms, 75 k-points, bands at 1 k-point): 32 s on 16 vCPUs (AMD EPYC).", "Our DFT code, r²SCAN single point with band energies (8 atoms, 5×5×5 k-mesh, bands at 4 k-points): 8 s on 4 vCPUs (AMD EPYC).", "Our DFT code, r²SCAN DFPT Γ-point phonons, permittivity and Born charges with their ground state (8 atoms, 5×5×5 k-mesh, further k-points of its own for the field's response): 34 s on 16 vCPUs (AMD EPYC).", "pydefect, finite-size charge corrections, 12 runs: 2 to 3 s each on 4 vCPUs (AMD EPYC), summing to 27 s.", "Its runs, timed or not, include those on the perfect crystal, and any on an element, but not those behind its hull of competing phases."]}}